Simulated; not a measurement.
{"formula": "Na3Li3V2F12", "space_group": "R-3c", "property": "a calculation that gave no result", "of": {"calculation": "magnetocrystalline anisotropy", "settings": {"functional": "r2SCAN", "self-consistent": false}}, "method": {"name": "magnetocrystalline anisotropy, for the crystal as relaxed in r²SCAN+U (U = 1 eV on V)", "program": "dft"}, "notes": ["The remaining notes are on the crystal's structure and ground state.", "In our tests on five chlorides and bromides, the gap in r²SCAN with a U was up to 1.5 eV too narrow. We have tested no fluoride, whose gap may be several eV too narrow.", "r²SCAN+U can choose the wrong magnetic order, or give one to a crystal that really has none.", "With a U, an order of the d orbitals can distort a crystal far more than it really does."], "caution": "The crystal's structure or ground state is in some doubt; see the notes after the results.", "structure": {"cell": {"a": 17.412, "c": 10.673}, "sites": [["Na", "18e", 0.1249, 0, 0.25], ["Na", "18e", 0.6238, 0, 0.25], ["Li", "36f", 0.0418, 0.2083, 0.5835], ["V", "6b", 0, 0, 0], ["V", "18d", 0.5, 0, 0], ["F", "36f", 0.0049, 0.0908, 0.6113], ["F", "36f", 0.0421, 0.2811, 0.8773], ["F", "36f", 0.0624, 0.2411, 0.4178], ["F", "36f", 0.0712, 0.5251, 0.8485]], "relaxed_in": "r²SCAN+U (U = 1 eV on V)", "starting_structure": "a calculated one from the Materials Project"}, "ground_state": {"method": "r²SCAN+U", "program": "dft", "energy_above_hull_meV_per_atom": 0, "magnetic_order": "ferromagnetic", "kind_of_order_is_decided_in_this_method": false}, "notes_on_the_results": {"notes": ["No orbital moments are given, since the spins' response to spin–orbit coupling comes out unstable. By its cubic symmetry the crystal has no anisotropy of second order. An unstable response may be the method's fault, or the calculated collinear order may be no minimum.", "The remaining notes are on the crystal's structure and ground state.", "The crystal's structure is within 0.1 Å of space group Ia-3d.", "The crystal's relaxation began in space group Ia-3d with 80 atoms in the primitive cell, and didn't keep that symmetry.", "The magnetic order is undecided, since the lowest states are too close to rank with confidence."]}, "run_times": {"this_calculation": ["r²SCAN single point with force-theorem magnetic anisotropy, with its SCF unconverged (80 atoms, 18 k-points, spin-polarised): 10 min on 16 vCPUs (Intel Xeon).", "r²SCAN single point with force-theorem magnetic anisotropy, stopped by an error (80 atoms, 18 k-points, spin-polarised): 18 min on 32 vCPUs (Intel Xeon).", "r²SCAN single point with force-theorem magnetic anisotropy, stopped by an error (80 atoms, 18 k-points, spin-polarised): 4.7 min on 16 vCPUs (AMD EPYC).", "Together these used 14 vCPU-hours."]}}